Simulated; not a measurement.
{"formula": "ScSbSe3", "space_group": "R3m", "property": "point defect", "of": {"defect": "Pm on Sb's site"}, "method": {"name": "r²SCAN+rVV10 supercell at one k-point, searched from several starting structures in PBEsol, corrected for its size, and set against HSE06's band edges, with the 4f electrons of Pm held in the core, as many as Pm³⁺ has", "program": "VASP 6.6.1, with our DFT code for the band edges and the permittivity, and pydefect 0.10.1 for the correction", "known_error": "This sort of defect wasn't checked systematically, but donors' levels deeper than 0.1 eV were 0.4 eV from measured ones on average, and anion vacancies' 0.6 eV; any level at which the 4f shell of Pm gains or loses an electron is missing, and so is any charge that needs one; formation energies were 0.5 eV off for Schottky and Frenkel pairs, nearly all in halides, and a like calculation of neutral oxygen vacancies was 0.8 eV off."}, "notes": ["Charges from +2 to −4 were calculated, in a supercell of 50 atoms whose images lie 10.4 Å apart. There, at one mean-value k-point, away from Γ, VASP relaxed 24 defect structures with PBEsol, and then, with r²SCAN+rVV10, the best at each charge that the defect held. A relaxation stops, often at its first step in the second functional, once it is predicted to gain under 4 meV more in the first or 8 meV in the second, and that gain is counted. One that runs out of steps may have up to 50 meV left. The size correction (after Kumagai and Oba) uses a static permittivity of 12 to 53 by axis.", "The 4f electrons of Pm are held in the core, so any band edge, level or trapping that they would bring is left out.", "An electron that might trap itself beside it wasn't sought. Only the nearest neighbours are listed, so longer bonds may be left out.", "The remaining notes are on the crystal's structure and ground state.", "Without spin–orbit coupling, a narrow gap in r²SCAN+rVV10 of a compound of Sb, Te, Hg or Tl can be too wide as well as too narrow.", "With spin–orbit coupling a gap in r²SCAN+rVV10 is usually too narrow, so it needn't be nearer the real one than the gap without."], "caution": "Some of these results are doubtful; see the notes after them.", "values": {"host_band_gap_eV": 1.24, "stable_charges": [0, -2, -4], "further_charges_may_be_stable": true, "transition_levels": [{"charges": "0/-2", "above_valence_band_eV": 0.72, "below_conduction_band_eV": 0.52}, {"charges": "-2/-4", "above_valence_band_eV": 0.88, "below_conduction_band_eV": 0.36}], "formation_energy_with_fermi_level_at_valence_band_top_eV": {"0": 0.36, "-2": 1.81, "-3": 2.88, "-4": 3.56}, "formation_energy_with_fermi_level_in_mid_gap_eV": 0.36, "growth_for_these_energies": {"favours_the_defect": "most", "chemical_potentials_from_elements_at_0_K_eV": {"Pm": -5.08, "Sb": -0.23}, "in_equilibrium_with": ["the phases into which the crystal would decompose, in its place", "solid Sb₂Se₃ from the Materials Project", "solid Pm₂Se₃ from the Materials Project"]}, "capture_of_a_carrier": {"charge_before": -4, "captures": "hole", "zero_phonon_line_eV": 0.68, "relaxation_energy_eV": 0.51, "mean_phonon_energy_meV": 11, "huang_rhys_factor": 48.6, "classical_barrier_to_nonradiative_capture_eV": 0.01, "emission_peak_if_radiative_eV": null, "emission_width_at_300_K_eV": null}}, "structure": {"cell": {"a": 3.935, "c": 28.501}, "sites": [["Sc", "3a", 0, 0, 0], ["Sb", "3a", 0, 0, 0.2031], ["Se", "3a", 0, 0, 0.38], ["Se", "3a", 0, 0, 0.6077], ["Se", "3a", 0, 0, 0.8157]], "relaxed_in": "r²SCAN+rVV10", "starting_structure": "a calculated one, made by putting other elements into a structure from the Materials Project or the Crystallography Open Database and relaxing it with the learned potential PET-OMat"}, "ground_state": {"method": "r²SCAN+rVV10", "program": "our DFT code", "energy_above_hull_meV_per_atom": 41, "magnetic_order": "none"}, "notes_on_the_results": {"notes": ["Aligned by the mean electrostatic potential, HSE06's valence-band top lies 0.09 eV below r²SCAN+rVV10's, and its conduction-band bottom 0.05 eV above r²SCAN+rVV10's, whose gap is 1.10 eV with the supercell's settings. These values leave out spin–orbit coupling, which narrows the ground state's gap by 0.26 eV. Unless it is said below, a deep level stays put while those edges move, so its depth changes by that edge's shift.", "The level (0/−2) is where those two charges cross, but the charge −1 may be stable between them, since its hole might trap itself in so polar a crystal, and no distortion that would trap it was calculated. The charge of 0 may not be stable at all, since the state at a charge of −1 may lie lower. The level (−2/−4) takes more than one electron at once (negative U), and there the charge −3 lies 0.20 eV higher.", "At a charge of 0, it has 6 Se at 2.89 to 2.97 Å, where Sb had 6 Se at 2.75 to 3.05 Å, and lies 0.3 Å off the site. At a charge of −2, it has 6 Se at 2.89 to 3.01 Å and 2 Sb at 3.39 to 3.42 Å, where Sb had 6 Se at 2.75 to 3.05 Å, and lies 0.4 Å off the site. At a charge of −4, it has 6 Se at 2.95 to 3.04 Å and 3 Sb at 3.32 to 3.51 Å, where Sb had 6 Se at 2.75 to 3.05 Å, and lies 0.4 Å off the site.", "These energies put the crystal 41 meV per atom above its competing phases of other formulas, so it is taken as level with them, which narrows the chemical potentials' range or fixes them.", "At a charge of −4 the defect can capture a hole from the valence-band top, which frees 0.68 eV. The atoms then move, by 11.9 amu^½ Å in mass-weighted distance, and give 0.51 eV to phonons, so the emission peaks at 0.17 eV. By the forces that set off that motion, the phonons' mean energy is 11 meV, and so the Huang–Rhys factor is 49. That makes the band 0.17 eV wide at half its height in the cold, and 0.39 eV at 300 K. The two states' parabolas cross 0.01 eV up, which is the classical barrier to capture without light. Any error in HSE06's gap passes into these energies. This capture is at the level (−3/−4), 0.68 eV above the valence-band top and 0.56 eV below the conduction-band bottom. That isn't among the levels above, since the state at a charge of −3 misses being stable by 0.20 eV where it comes nearest. In that state, with one unpaired electron and 51% of the atoms' spin on one Pm and two Sb, it has 6 Se at 2.92 to 3.03 Å and 2 Sb at 3.29 Å, where Sb had 6 Se at 2.75 to 3.05 Å, and lies 0.4 Å off the site. Stiff modes rule the phonons' mean energy, so the Huang–Rhys factor is a lower bound. This isn't the light of a transition within Pm's own d or f shells, which wasn't calculated. By these energies so much of what the capture frees goes to phonons that it would hardly give light, so its peak and width are only for information. In our tests in GaN, this method's emission peaks were 0.15 to 0.9 eV too low.", "These further numbers aren't settled. With a calculated band mass of 0.77 free-electron masses, a hydrogen-like model would bind the hole at a charge of −1 by roughly 0.04 eV.", "With the Fermi level less than 0.35 eV below the conduction-band bottom its energy is below zero, so it would form until it had pushed the Fermi level back.", "The remaining notes are on the crystal's structure and ground state.", "Another structure of this formula, one from Alexandria in space group P2_1/m, lies 14 meV per atom below the crystal."]}, "run_times": {"this_property": ["Our DFT code, r²SCAN single point, 2 runs (5 atoms): 6 s (100 k-points) and 7 s (392 k-points) on 4 vCPUs (AMD EPYC).", "Our DFT code, r²SCAN single point with band energies, 4 runs (5 atoms, 100 k-points): from 7 s (bands at 60 k-points) to 9 s (bands at 19 k-points) on 4 vCPUs (AMD EPYC), summing to 31 s.", "Our DFT code, HSE06 single point with band energies (5 atoms, 121 k-points, bands at 3 k-points): 56 s on 16 vCPUs (AMD EPYC).", "Our DFT code, r²SCAN single point with band energies (5 atoms, 169 k-points, bands at 4 k-points): 7 s on 4 vCPUs (AMD EPYC).", "Our DFT code, r²SCAN DFPT Γ-point phonons, permittivity and Born charges with their ground state (5 atoms, 242 k-points, further k-points of its own for the field's response): 38 s on 16 vCPUs (AMD EPYC).", "pydefect, finite-size charge corrections, 26 runs: 2 to 4 s each on 4 vCPUs, summing to 62 s.", "Its runs, timed or not, include those on the perfect crystal, and any on an element, but not those behind its hull of competing phases."]}}